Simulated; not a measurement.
{"formula": "Ba3Mg4Au4", "space_group": "I-43m", "property": "orbital make-up of the electronic states", "method": {"name": "r²SCAN, with Löwdin's projections of the states", "program": "our DFT code", "known_error": "In our tests on 61 crystals, our DFT code and VASP agreed within 0.05 eV on a centre and 1 point on a share nine times in ten, but another choice of orbitals often changes a share by 10 to 60% of itself, and typically moves a centre by 0.1 eV, or by 0.3 for an early metal's d and 0.7 for a metal's p."}, "notes": ["Our DFT code projects the states on free atoms' orbitals, made orthogonal by Löwdin's method, and our own script averages over energy, so counts and shares are approximate.", "A shell's centre is the mean energy of the middle 80% of its filled states, over all its element's atoms, and its marks are the means around their 10% and 90% points. Its count includes its share of the bonds, so a formally empty shell has one too.", "Energies are from the Fermi level, and states are counted down to −12 eV, or −17 for Ba 5p. A shell may have gaps between its marks, so its centre is a mean and needn't be a level. Weight in a distant band can pull a mark far out, and the centre too.", "Densities of states are of both spins, and are converged to about 5%, except beside narrow peaks and in dips. Those at the Fermi level are averaged over about 0.1 eV, so beside a steep edge they take in its tail.", "The empty d shell of Ba is projected on for the shares, and not for the counts.", "The d shell of Ba is wide enough to take in part of the neighbours' states, so its weight at the Fermi level can be too high.", "These states are calculated without spin–orbit coupling, which would split Au 5d and Ba 5p."], "caution": "Some of these results are doubtful; see the notes after them.", "values": {"filled_shells": {"Ba 5p": {"electrons_per_atom": 6.0, "centre_eV": -14.42, "lower_mark_eV": -14.6, "upper_mark_eV": -14.3}, "Au 5d": {"electrons_per_atom": 9.9, "centre_eV": -4.78, "lower_mark_eV": -5.2, "upper_mark_eV": -4.5}}, "states_at_the_fermi_level_per_eV_per_atom": 0.63, "mean_states_per_eV_per_atom_in_ranges_from_the_fermi_level": {"−1.5 to 0 eV": 0.41, "−0.3 to 0 eV": 0.47, "0 to 0.3 eV": 0.9, "0 to 1.5 eV": 0.59}, "shares_at_the_fermi_level_percent": {"Ba 5d": 48, "Au 5d": 2, "the rest": 50}, "states_at_the_fermi_level_per_eV_per_atom_of_its_element": {"Ba 5d": 1.11, "Au 5d": 0.041}}, "structure": {"cell": {"a": 8.535}, "sites": [["Ba", "6b", 0, 0.5, 0.5], ["Mg", "8c", 0.1309, 0.1309, 0.1309], ["Au", "8c", 0.3134, 0.3134, 0.3134]], "relaxed_in": "r²SCAN", "starting_structure": "a calculated one from the Alexandria database"}, "ground_state": {"method": "r²SCAN", "program": "our DFT code", "energy_above_hull_meV_per_atom": 47, "magnetic_order": "none"}, "notes_on_the_results": {"notes": ["Within 1.5 eV of the Fermi level the density of states, per eV and atom and averaged over about 0.1 eV, is highest (1.04) at +0.30 eV. It stays above half of that from −0.08 to +0.53 eV. Within 1.5 eV of the Fermi level it is lowest (0.14) at +1.40 eV.", "The rest of the states lies in shells that aren't named, such as most elements' outer s, or in no orbital, as between the atoms. At the Fermi level it is so large that the named shells are a poor description. Most metals' empty p shells aren't projected on, so their neighbours' counts and shares take in part of that weight.", "The remaining notes are on the crystal's structure and ground state.", "Another structure of this formula, one from Alexandria in space group Immm, lies 43 meV per atom below the crystal."]}, "run_times": {"this_property": ["Our DFT code, r²SCAN single point with density of states, 2 runs (11 atoms, 6×6×6 k-mesh, 11×11×11 k-mesh for the density of states): 21 to 26 s each on 16 vCPUs (AMD EPYC).", "Of these, the runs added for the analysis of the shells (methods run: r²SCAN) used 6.9 vCPU-minutes.", "Of these, the runs added for the analysis of the Fermi level (methods run: r²SCAN) used 5.6 vCPU-minutes.", "A calculation may also rest on runs that weren't added for it."]}}